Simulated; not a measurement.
{"formula": "Cs4CaU3O12", "space_group": "Im-3m", "property": "band gap", "method": {"name": "HSE06, without phonons or spin–orbit coupling, but for the values that name the coupling", "program": "dft", "known_error": "In our three tests on gaps that end in an empty f level, HSE06 without spin–orbit coupling lay 0 to 1.1 eV above the measured optical gap."}, "notes": ["Whether the gap is direct is left open, since the calculated cell is nearly 4 copies of a smaller one, whose bands it folds together.", "The change that spin–orbit coupling makes to the gap is from HSE06 made self-consistent with it."], "values": {"band_gap_eV": 3.66, "gap_type": null, "least_direct_gap_eV": null, "band_gap_with_spin_orbit_eV": 2.92}, "structure": {"cell": {"a": 8.823}, "sites": [["Cs", "8c", 0.25, 0.25, 0.25], ["Ca", "2a", 0, 0, 0], ["U", "6b", 0, 0.5, 0.5], ["O", "12d", 0.25, 0, 0.5], ["O", "12e", 0.2793, 0, 0]], "relaxed_in": "r²SCAN", "starting_structure": "a calculated one from the Alexandria database"}, "ground_state": {"method": "r²SCAN", "program": "dft", "energy_above_hull_meV_per_atom": 37, "band_gap_eV": 2.13, "band_gap_with_spin_orbit_eV": 1.56, "magnetic_order": "none"}, "run_times": {"this_property": ["HSE06 single point with band energies, 2 runs (20 atoms, 3×3×3 k-mesh): 45 s (bands at 1 k-point) and 70 s (bands at 3 k-points) on 16 vCPUs (Intel Xeon).", "HSE06+SOC single point with band energies (20 atoms, 3×3×3 k-mesh, bands at 1 k-point): 2.8 min on 32 vCPUs (AMD EPYC).", "Together these used 2.0 vCPU-hours."]}}